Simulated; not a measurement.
{"formula": "SrPd2Sb2", "space_group": "P2_1/m", "property": "relaxed structure and formation energy", "method": {"name": "r²SCAN", "program": "dft", "known_error": "On compounds other than oxides and halides in our tests, it missed measured formation enthalpies by 0.06 eV per atom and volumes by 1.6% on average. Its competing phases and elements may have used any of our builds. Put on one zero, their energies agreed within 0.13 meV per atom in nine of ten, but about one magnetic run in fifty ended in another state."}, "notes": ["A learned potential took the relaxation's first steps, and DFT finished it. No distortion of lower symmetry was looked for, except any that an order of spins or orbitals brings, so the crystal may be unstable against one.", "The values with spin–orbit coupling rest on a further run, with no atom moved. All the others leave it out.", "The hull is built from a list of measured and predicted phases of these elements, in the same method. Most of those were relaxed by a learned potential and then loosely by DFT, which in a few left the potential's cell as it was.", "In our tests the cohesive energies of 22 transition metals missed by 0.4 eV per atom on average, and a compound carries its elements' errors in proportion.", "The states at the Fermi level are averaged over about 0.1 eV.", "A label such as Pd1 counts that element's sites, in the structure's order.", "The formation energy is relative to fcc Sr (ferromagnetic in r²SCAN, unlike the real metal; the moments lower that metal by about 8 meV per Sr atom), fcc Pd (ferromagnetic in r²SCAN, unlike the real metal; the moments lower that metal by about 10 meV per Pd atom) and rhombohedral Sb."], "values": {"formation_energy_eV_per_atom": -0.829, "energy_above_hull_meV_per_atom": 0, "cohesive_energy_eV_per_atom": 3.85, "band_gap_eV": 0.0, "states_at_fermi_level_per_eV_per_atom": 0.41, "unenhanced_sommerfeld_coefficient_mJ_per_K2_per_mol_of_atoms": 0.96, "density_g_per_cm3": 7.69, "volume_Å3_per_atom": 23.48, "magnetic_order": "none", "formation_energy_with_spin_orbit_eV_per_atom": -0.823, "band_gap_with_spin_orbit_eV": 0.0, "states_at_fermi_level_with_spin_orbit_per_eV_per_atom": 0.41, "dimensions_of_bonding": 3, "is_polar": false, "nearest_neighbours_Å": {"Pd–Sb": 2.65, "Sr–Pd": 3.38}, "neighbours": {"Sr": "8 Pd at 3.38 to 3.60 Å and 8 Sb at 3.51 to 3.66 Å [1 more Sb at 3.93 Å]", "Pd1": "5 Sb at 2.65 to 2.72 Å and 4 Sr (2 at 3.59 and 2 at 3.60 Å)", "Pd2": "4 Sb (1 at 2.68, 2 at 2.70 and 1 at 2.73 Å), 4 Pd (2 at 3.15 and 2 at 3.48 Å) and 4 Sr (1 at 3.38, 2 at 3.49 and 1 at 3.60 Å)", "Sb1": "5 Pd at 2.65 to 2.73 Å and 4 Sr (2 at 3.51 and 2 at 3.56 Å) [1 more Sr at 3.93 Å]", "Sb2": "4 Pd (1 at 2.70, 2 at 2.71 and 1 at 2.72 Å), 4 Sb (2 at 3.29 and 2 at 3.33 Å) and 4 Sr (1 at 3.60, 2 at 3.62 and 1 at 3.66 Å) [distorted cuboctahedron]"}, "lowest_mixture_of_other_formulas": [{"formula": "Sr2Pd3Sb4", "space_group": "I4/mmm", "share_of_atoms": 0.6, "formation_energy_eV_per_atom": -0.825, "structure_is_by_analogy": true}, {"formula": "SrPd3Sb2", "space_group": "C2/m", "share_of_atoms": 0.4, "formation_energy_eV_per_atom": -0.769, "structure_is_from": "Alexandria"}], "energy_above_that_mixture_meV_per_atom": -26}, "measured": ["Measured on SrPd2Sb2 (CaBe2Ge2 type, P4/nmm): Sommerfeld coefficient 2.62 mJ/(K²·mol of atoms) (polycrystal, 1.4 K superconducting phase (LSP), specific heat).", "Measured on SrPd2Sb2 (CaBe2Ge2 type, P4/nmm): Sommerfeld coefficient 2.62 mJ/(K²·mol of atoms) (polycrystal, low-Tc (1.4 K) superconducting phase, minor impurity phase present, specific heat).", "Measured on SrPd2Sb2 (CaBe2Ge2 type, low-temperature superconducting phase (LSP), P4/nmm): Sommerfeld coefficient 2.62 mJ/(K²·mol of atoms) (polycrystal, specific heat).", "Measured on Pd2Sb2Sr (I4/mmm): band gap 0 eV (a metal, no gap).", "Measured on SrPd2Sb2 (ThCr2Si2 type, I4/mmm): band gap 0 eV (a metal, no gap)."], "structure": {"cell": {"a": 4.692, "b": 4.673, "c": 10.708, "beta": 90.86}, "sites": [["Sr", "2e", 0.2473, 0.25, 0.2416], ["Pd", "2e", 0.2494, 0.25, 0.6273], ["Pd", "2e", 0.7745, 0.25, 0.0002], ["Sb", "2e", 0.2647, 0.25, 0.8744], ["Sb", "2e", 0.7474, 0.25, 0.5005]], "relaxed_in": "r²SCAN", "before_relaxation": {"source": "a calculated one from the Alexandria database", "space_group": "P2_1/m", "cell": {"a": 4.721, "b": 4.713, "c": 10.765, "beta": 90.38}, "sites": [["Sr", "2e", 0.2482, 0.25, 0.2404], ["Pd", "2e", 0.2502, 0.25, 0.6282], ["Pd", "2e", 0.7641, 0.25, 0], ["Sb", "2e", 0.259, 0.25, 0.8745], ["Sb", "2e", 0.7491, 0.25, 0.5003]]}}, "notes_on_the_results": {"notes": ["Another structure of this formula, one from the Materials Project in space group P4/nmm, lies 1 meV per atom above the crystal, which counts as a tie, and has nearly the same volume.", "The relaxed crystal is itself among the listed phases, one built by analogy with a form of SrPd₂Bi₂.", "No lower state came from starting with parallel spins."]}, "run_times": {"relaxation_and_ground_state": ["The learned potential PET-MAD, first guess at the structure, which DFT may not use (10 atoms): 17 s on 4 vCPUs (AMD EPYC).", "r²SCAN single point, 2 runs (10 atoms): 18 s (40 k-points, spin-polarised) and 20 s (144 k-points, light settings) on 4 vCPUs (Intel Xeon).", "r²SCAN single point, 2 runs (10 atoms, 144 k-points, spin-polarised, light settings): 5 to 14 s each on 16 vCPUs.", "r²SCAN relaxation, 3 runs (10 atoms): from 10 s (168 k-points, 5 steps) to 29 s (384 k-points, 4 steps) on 16 vCPUs, summing to 52 s.", "r²SCAN single point with band energies (10 atoms, 196 k-points, bands at 265 k-points): 26 s on 16 vCPUs (Intel Xeon).", "r²SCAN single point with density of states (10 atoms, 72 k-points, 576-point k-mesh for the density of states): 18 s on 16 vCPUs (Intel Xeon).", "r²SCAN+SOC single point with density of states (10 atoms, 72 k-points, 576-point k-mesh for the density of states): 72 s on 16 vCPUs (Intel Xeon).", "Together these used 54 vCPU-minutes."]}}